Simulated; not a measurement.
{"formula": "Sc4Rh5In", "space_group": "P4/mmm", "property": "orbital make-up of the electronic states", "method": {"name": "r²SCAN, with Löwdin's projections of the states", "program": "our DFT code", "known_error": "In our tests on 61 crystals, our DFT code and VASP agreed within 0.05 eV on a centre and 1 point on a share nine times in ten, but another choice of orbitals often changes a share by 10 to 60% of itself, and typically moves a centre by 0.1 eV, or by 0.3 for an early metal's d and 0.7 for a metal's p."}, "notes": ["Our DFT code projects the states on free atoms' orbitals, made orthogonal by Löwdin's method, and our own script averages over energy, so counts and shares are approximate.", "A shell's centre is the mean energy of the middle 80% of its filled states, over all its element's atoms, and its marks are the means around their 10% and 90% points. Its count includes its share of the bonds, so a formally empty shell has one too.", "Energies are from the Fermi level, and states are counted down to −12 eV, or −17 for Sc 3d, In 5s and In 5p. A shell may have gaps between its marks, so its centre is a mean and needn't be a level. Weight in a distant band can pull a mark far out, and the centre too.", "Densities of states are of both spins, and are converged to about 5%, except beside narrow peaks and in dips. Those at the Fermi level are averaged over about 0.1 eV, so beside a steep edge they take in its tail.", "The rest of the states lies in shells that aren't named, such as most elements' outer s, or in no orbital, as between the atoms. Most metals' empty p shells aren't projected on, so their neighbours' counts and shares take in part of that weight.", "The d shell of Sc is wide enough to take in part of the neighbours' states, so its weight in the filled states and at the Fermi level can be too high.", "These states are calculated without spin–orbit coupling, which would split In 5p."], "structure": {"cell": {"a": 3.22, "c": 15.916}, "sites": [["Sc", "2g", 0, 0, 0.1007], ["Sc", "2g", 0, 0, 0.3017], ["Rh", "1c", 0.5, 0.5, 0], ["Rh", "2h", 0.5, 0.5, 0.1997], ["Rh", "2h", 0.5, 0.5, 0.3988], ["In", "1b", 0, 0, 0.5]], "relaxed_in": "r²SCAN", "starting_structure": "a calculated one from the Alexandria database"}, "values": {"filled_shells": {"Sc 3d": {"electrons_per_atom": 1.8, "centre_eV": -2.65, "lower_mark_eV": -4.1, "upper_mark_eV": -0.7}, "Rh 4d": {"electrons_per_atom": 8.4, "centre_eV": -2.79, "lower_mark_eV": -4.0, "upper_mark_eV": -1.6}, "In 5s": {"electrons_per_atom": 1.0, "centre_eV": -6.8, "lower_mark_eV": -8.9, "upper_mark_eV": -3.0}, "In 5p": {"electrons_per_atom": 2.1, "centre_eV": -3.81, "lower_mark_eV": -7.1, "upper_mark_eV": -1.0}}, "states_at_the_fermi_level_per_eV_per_atom": 0.22, "mean_states_per_eV_per_atom_in_ranges_from_the_fermi_level": {"−1.5 to 0 eV": 0.4, "−0.3 to 0 eV": 0.3, "0 to 0.3 eV": 0.21, "0 to 1.5 eV": 0.63}, "shares_at_the_fermi_level_percent": {"Rh 4d": 42, "Sc 3d": 31, "In 5p": 9, "the rest": 18}, "states_at_the_fermi_level_per_eV_per_atom_of_its_element": {"Sc 3d": 0.17, "Rh 4d": 0.18, "In 5s": 0.008, "In 5p": 0.19}}, "ground_state": {"method": "r²SCAN", "program": "our DFT code", "energy_above_hull_meV_per_atom": 37, "magnetic_order": "none"}, "notes_on_the_results": {"notes": ["Within 1.5 eV of the Fermi level the density of states, per eV and atom and averaged over about 0.1 eV, is highest (1.03) at the upper end of that range. Within 1.5 eV of the Fermi level it is lowest (0.16) at +0.05 eV."]}, "run_times": {"this_property": ["Our DFT code, r²SCAN single point with density of states (10 atoms, 363 k-points, 2,000-point k-mesh for the density of states): 19 s on 16 vCPUs (AMD EPYC)."]}}